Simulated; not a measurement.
{"title": "F• taking H from (*Si)₃CH, on 4H-SiC(000-1), with one H on each top C atom", "sort": "abstraction by a radical", "process": "chemical etching, by neutral molecules or atoms in a vacuum, with no ions, light or solvent", "equation": "(*Si)₃CH + F(g) → (*Si)₃C• + HF(g)", "notation": "A star marks an atom that is bound to the rest of the solid, a dot a dangling bond, and (g) one molecule or atom in the gas.", "surface": "4H-SiC(000-1), with one H on each top C atom.", "molecules": ["F, fluorine atom"], "series": [{"series": "A radical takes an atom from the surface (the surface: 4H-SiC(000-1), with one H on each top C atom; the site: 1; the bond: to H; the atom's end groups: H; the atom's bonds to the solid: 3)", "what_changes": "the etchant", "here": "F"}, {"series": "A radical takes an atom from the surface (the etchant: F; the atom's end groups: H; the atom's bonds to the solid: 3; the kind of bond: an end group's)", "what_changes": "the surface and its site", "here": "4H-SiC(000-1), with one H on each top C atom; site 1; (*Si)₃CH; bond to H"}], "method": {"slab": "The slab was cut from the bulk crystal, with 4 bilayers and an H-capped back. The lowest bilayer and its H are held. For this record DFT relaxed all but the 36 held atoms of the slab's 120 (Si₄₈C₄₈H₂₄), in a periodic cell of 10.65 by 10.65 Å at 120° (0.98 nm²) that is 25 Å high.", "dft": "Plane-wave PAW DFT, with a cutoff of 570 eV (around which the plane waves fade out), the Γ point alone, Gaussian smearing of 0.01 eV and a dipole correction. Each gas is one molecule in a box, at the same cutoff. Structures were converged on r²SCAN+rVV10's own forces, to 0.03 eV/Å unless a doubt says otherwise, by our optimiser, in which a learned potential only chooses the next point. Each energy is then a single point with a search for lower electronic states, magnetic ones included. The values in HSE06-D3(BJ), rev-vdW-DF2 and RPBE are such single points on r²SCAN+rVV10's structures, and not those methods' own minima or saddles. RPBE has no dispersion term, so can put a state that dispersion binds, as it does a large adsorbed molecule, far too high.", "search": "Paths were searched with the potential PET-MAD (PET-MAD-S 1.6, learned from r²SCAN without spin), with D3(BJ) added. From 1 choice of reacting atoms it relaxed 116 poses with the bonds half made, tried to climb from 12 of them to saddles, and drove the bonds from 10 other starts, and found 12 paths, repeats included. One of the lowest paths was then tried in DFT. A lower path, or another reaction altogether, may exist. Any barrier between the gas and the path's start wasn't searched for in DFT. Beside those counts, a second search from 28 new starts, with another learned potential, offered DFT one further path. The lowest product was also sought by a second search, from new starts.", "clusters": "A value “on a cluster” is the slab's in HSE06-D3(BJ), plus the named method's less HSE06-D3(BJ)'s on CH10FSi3, which is cut from each structure around the reacting atoms, with H on its 9 cut bonds. A gas is its own cluster. Those runs are the DFT code's, all-electron and scalar-relativistic, with the functionals in x2c-TZVPPall with added diffuse functions, and with no counterpoise correction. CCSD(T) is on restricted Hartree–Fock orbitals, with a frozen core and frozen natural orbitals, in x2c-TZVPPall, and MP2 adds the step to x2c-QZVPPall with diffuse functions, without extrapolating. Whatever the cluster leaves out, such as most of a molecule's binding by dispersion, stays the hybrid's. As a test of the cut, the change from r²SCAN+rVV10 to HSE06-D3(BJ) in the reaction energy differs by 0.00 eV between cluster and slab, or 0% of that value.", "zero_point_terms": "They are harmonic, from the vibrations of 6 atoms at and around the reacting bonds, with all the others held.", "warnings": "The optimiser's points go through the program's interface for dynamics, which can warn of a trajectory's energy whenever the search jumps to an unrelated structure. A real change of electronic state at a given structure shows against its single point, and is then listed as a doubt."}, "known_errors": ["For five abstractions of H from silanes and germane by H or Br atoms in the gas, whose measured activation energies are 0.03 to 0.22 eV, r²SCAN+rVV10 and HSE06-D3(BJ) gave no barrier, and CCSD(T) on r²SCAN+rVV10's paths was 67% too low, so all missed our mark.", "In a random 44 steps with a whole barrier, a harder search from another seed moved that by a mean 0.04 eV (3%), and lowered no highest saddle by over 0.05 eV, but in two it found only a barrier 0.3 or 0.5 eV (5 or 48%) higher. Of eight with a partial or stray path, it lowered one by 1.05 eV (75% of those barriers' mean). Of 11 with no barrier, it gave a saddle in one. ", "Energies are electronic ones, extrapolated to no smearing, with no zero-point, thermal or entropy terms and no spin–orbit coupling. They hold for this slab and coverage, and the slab's size wasn't varied for this case."], "doubts": ["Semilocal DFT spreads an unpaired electron too widely, which usually lowers a radical's barriers, and can remove them.", "Some of these results are doubtful; see the notes after them."], "reacting_bonds": {"mechanism_searched": "The radical takes H from C, and leaves with it.", "site_and_mechanism": "directly", "bonds_to_form": ["F121–H109"], "bonds_to_break": ["C85–H109"]}, "outcome": "No barrier was found along this path. DFT followed it downhill to the reacted state. It starts 1.03 eV below the reactants apart, with the gas's nearest atom 2.5 Å from one of the surface's. The gas can also stay whole, as the adsorbed complex, and the barrier from that is unknown. The step's largest rise is from the path's end to the products apart.", "values": [{"quantity": "barrier from the path's start to its end", "definition": "No saddle was found, in r²SCAN+rVV10. The other methods didn't test that.", "eV": {"r²SCAN+rVV10": 0.0}}, {"quantity": "largest rise", "definition": "Each method's own largest rise from one state to a later one, between the reactants and the products, among the states that it calculated. In r²SCAN+rVV10 it's from the path's end to the products apart.", "eV": {"r²SCAN+rVV10": 0.45, "CCSD(T) on a cluster": 0.34, "HSE06-D3(BJ)": 0.41, "rev-vdW-DF2": 0.47, "RPBE": 0.27, "ωB97M-V on a cluster": 0.37}, "agreement": "The slab's 3 methods with dispersion span 0.06 eV, or 13% of r²SCAN+rVV10's value.", "zero_point_term_to_add_eV": {"r²SCAN+rVV10": -0.03}}, {"quantity": "adsorption energy", "definition": "The energy of the adsorbed complex less that of the reactants apart. It's negative where the gas binds, before it reacts. Only places near the reacting sites were searched.", "eV": {"r²SCAN+rVV10": -1.55, "CCSD(T) on a cluster": null, "HSE06-D3(BJ)": -0.97, "rev-vdW-DF2": -2.02, "RPBE": -1.65, "ωB97M-V on a cluster": null}, "agreement": "The slab's 3 methods with dispersion agree on the sign, and span 1.05 eV, or 68% of r²SCAN+rVV10's value. RPBE, without dispersion, has the same sign as r²SCAN+rVV10.", "zero_point_term_to_add_eV": {"r²SCAN+rVV10": -0.02}}, {"quantity": "reaction energy", "definition": "The energy of the products apart less that of the reactants apart. It's negative where the step releases energy. The surface after was relaxed from this path's end, and may not be in its lowest form.", "eV": {"r²SCAN+rVV10": -1.61, "CCSD(T) on a cluster": -1.49, "HSE06-D3(BJ)": -1.49, "rev-vdW-DF2": -1.81, "RPBE": -1.72, "ωB97M-V on a cluster": -1.45}, "agreement": "The slab's 3 methods with dispersion agree on the sign, and span 0.32 eV, or 20% of r²SCAN+rVV10's value. RPBE, without dispersion, has the same sign as r²SCAN+rVV10.", "zero_point_term_to_add_eV": {"r²SCAN+rVV10": -0.04}}, {"quantity": "reaction energy before anything leaves", "definition": "The energy of the path's end less that of the reactants apart.", "eV": {"r²SCAN+rVV10": -2.07, "CCSD(T) on a cluster": -1.83, "HSE06-D3(BJ)": -1.91, "rev-vdW-DF2": -2.27, "RPBE": -1.98, "ωB97M-V on a cluster": -1.82}, "agreement": "The slab's 3 methods with dispersion agree on the sign, and span 0.36 eV, or 17% of r²SCAN+rVV10's value. RPBE, without dispersion, has the same sign as r²SCAN+rVV10.", "zero_point_term_to_add_eV": {"r²SCAN+rVV10": -0.01}}, {"quantity": "desorption energy of what leaves", "definition": "The energy of the products apart less that of the path's end. It includes the surface's relaxation afterwards, and no barrier to it was searched for.", "eV": {"r²SCAN+rVV10": 0.45, "CCSD(T) on a cluster": 0.34, "HSE06-D3(BJ)": 0.41, "rev-vdW-DF2": 0.47, "RPBE": 0.27, "ωB97M-V on a cluster": 0.37}, "agreement": "The slab's 3 methods with dispersion agree on the sign, and span 0.06 eV, or 13% of r²SCAN+rVV10's value. RPBE, without dispersion, has the same sign as r²SCAN+rVV10.", "zero_point_term_to_add_eV": {"r²SCAN+rVV10": -0.03}}], "notes": ["A separate search over sites and conformers found no product of this equation alone that lies more than 0.05 eV below this path's.", "CCSD(T) on a cluster gave no energy for the adsorbed complex. A closed shell or a doublet on the cluster can't stand for the slab's spin.", "HSE06-D3(BJ)'s values, and those on a cluster that build on them, are less sure, since the program warned of the adsorbed complex (gap may close).", "ωB97M-V on a cluster gave no energy for the adsorbed complex. A closed shell or a doublet on the cluster can't stand for the slab's spin."], "states": {"about": "All of these are r²SCAN+rVV10's, unless a key names another method. An atom's number is its place in the cell, and a bonded neighbour is any atom within about 1.3 times the sum of the covalent radii, which at a saddle can be a mere contact. Energies count from the surface before the step, with any arriving gas far away. Stiff vibrations are the harmonic ones above 1300 cm⁻¹, of the atoms around the reacting bonds alone. Atoms' moments are Hirshfeld's. A slab's gap and edges are those of the whole thin slab at its k-points, surface states and underside included, so they aren't the material's own. Where a molecule has no bound empty level, its LUMO is a state of its box. The dipole is the whole cell's, and is positive where its positive end is on top.", "in_order": [{"state": "the surface before the step", "is": "a minimum", "lengths_Å": {"C85–H109": 1.1}, "stiff_vibrations_per_cm": [2988], "bonded_neighbours_Å": {"C85": "H109 1.10, Si82 1.87, Si73 1.87, Si83 1.87", "H109": "C85 1.10"}, "bader_charges_e": {"C85": -2.19, "H109": 0.0}, "gap_eV": {"r²SCAN+rVV10": 2.93, "HSE06-D3(BJ)": 3.51}, "band_edges_from_the_vacuum_eV": {"r²SCAN+rVV10": {"highest_filled": -4.08, "lowest_empty": -1.15}, "HSE06-D3(BJ)": {"highest_filled": -4.45, "lowest_empty": -0.94}}, "dipole_e_Å": 1.14}, {"state": "the arriving gas", "is": "an atom of F", "bonded_neighbours_Å": {"F121": "none"}, "bader_charges_e": {"F121": 0.0}, "moments_muB": {"molecule": 1.0, "F121": 1.0}}, {"state": "the adsorbed complex", "is": "a minimum off the path, the lowest that was found with the gas whole, which may lie at another site", "energy_eV": -1.55, "lengths_Å": {"F121–H109": 1.65, "F121–C85": 2.64}, "stiff_vibrations_per_cm": [2483], "bonded_neighbours_Å": {"C85": "H109 1.13, Si73 1.85, Si82 1.85, Si83 1.86", "H109": "C85 1.13", "F121": "none"}, "bader_charges_e": {"C85": -2.35, "H109": 0.25, "F121": -0.72}, "moments_muB": {"cell": 1.0, "F121": 0.19}, "gap_eV": {"r²SCAN+rVV10": 0.08, "HSE06-D3(BJ)": 0.25}, "dipole_e_Å": 0.18}, {"state": "the path's start", "is": "no minimum, but the point from which DFT's free relaxation began, as the potential's search placed it", "energy_eV": -1.03, "lengths_Å": {"F121–H109": 2.55, "C85–H109": 1.11}}, {"state": "the path's end", "is": "a minimum", "energy_eV": -2.07, "lengths_Å": {"F121–H109": 0.96, "C85–H109": 1.79}, "stiff_vibrations_per_cm": [3278], "bonded_neighbours_Å": {"C85": "Si82 1.85, Si83 1.85, Si73 1.85", "H109": "F121 0.96", "F121": "H109 0.96"}, "bader_charges_e": {"C85": -2.33, "H109": 0.67, "F121": -0.75}, "moments_muB": {"cell": 1.0, "C85": 0.49}, "gap_eV": {"r²SCAN+rVV10": 0.64, "HSE06-D3(BJ)": 1.24}, "dipole_e_Å": 0.68}, {"state": "the surface after the step", "is": "a minimum", "bonded_neighbours_Å": {"C85": "Si83 1.84, Si73 1.84, Si82 1.84"}, "bader_charges_e": {"C85": -2.32}, "moments_muB": {"cell": 1.0, "C85": 0.59}, "gap_eV": {"r²SCAN+rVV10": 1.19, "HSE06-D3(BJ)": 1.84}, "band_edges_from_the_vacuum_eV": {"r²SCAN+rVV10": {"highest_filled": -4.18, "lowest_empty": -2.99}, "HSE06-D3(BJ)": {"highest_filled": -4.54, "lowest_empty": -2.71}}, "dipole_e_Å": 1.09}, {"state": "the leaving gas", "is": "a molecule of HF", "lengths_Å": {"F121–H109": 0.92}, "stiff_vibrations_per_cm": [4093], "bonded_neighbours_Å": {"H109": "F121 0.92", "F121": "H109 0.92"}, "bader_charges_e": {"H109": 0.72, "F121": -0.72}, "homo_lumo_gap_eV": {"r²SCAN+rVV10": 9.73, "HSE06-D3(BJ)": 10.74}}]}, "structures": {"about": "Positions in Å of the reacting groups and the atoms that hold them, with the vacuum along +z. The minima and saddles are r²SCAN+rVV10's. The slab is periodic in its plane, so two bonded atoms may be printed a cell apart.", "the path's start": "Si73 -0.89 4.61 15.06; Si82 -3.55 3.08 15.06; Si83 -3.55 6.14 15.07; C85 -2.66 4.61 15.66; H109 -2.67 4.59 16.77; F121 -2.71 4.17 19.28", "the path's end": "Si73 -0.86 4.61 15.04; Si82 -3.56 3.06 15.04; Si83 -3.56 6.17 15.04; C85 -2.66 4.61 15.47; H109 -2.61 4.62 17.26; F121 -2.57 4.62 18.22"}, "notes_on_the_results": {"doubts": ["It ends on a hexagonally stacked bilayer, which is one of this polytype's two sorts of terrace.", "In the adsorbed complex the gas has no covalent bond to the surface, but has taken 0.7 of an electron from it by Bader's charges, and the gap is only 0.08 eV. Semilocal DFT favours such a transfer, so that state is probably too low."]}, "run_times": ["search for the step's paths with the learned potential PET-MAD and D3(BJ) (121 atoms): 676 s on 16 vCPUs (AMD EPYC).", "starts for a second search with the learned potential PET-MAD and D3(BJ) (121 atoms): 115 s on 8 vCPUs (Intel Xeon).", "searches for saddles and their ends with a learned potential, and not DFT (121 atoms): 30 s on one shared H100.", "single points on a second search's paths with the learned potential PET-MAD and D3(BJ) (121 atoms): 28 s on 4 vCPUs (Intel Xeon).", "r²SCAN+rVV10 relaxation, with the learned potential PET-MAD choosing the steps, 6 runs (119 to 121 atoms): 35 to 600 s each on 16 vCPUs (AMD EPYC, Intel Xeon).", "r²SCAN+rVV10 single point, with a search for lower electronic states, 8 runs (119 to 121 atoms): 50 to 2,155 s each on 16 vCPUs (AMD EPYC, AMD EPYC 9755, Intel Xeon, Intel Xeon 6975P-C).", "r²SCAN+rVV10 relaxation of a molecule in the DFT code, with the learned potential PET-MAD choosing the steps, 2 runs (1 to 2 atoms): 13 to 19 s each on 8 vCPUs (AMD EPYC).", "r²SCAN+rVV10 single point of a molecule in the DFT code, with a search for lower electronic states, 2 runs (1 to 2 atoms): 16 to 22 s each on 8 vCPUs (AMD EPYC).", "r²SCAN+rVV10 search for saddles and their ends in the DFT code, with the learned potential PET-MAD choosing the steps (121 atoms): 1,051 s on 16 vCPUs (AMD EPYC).", "search for the lowest product with the learned potential PET-MAD and D3(BJ) (121 atoms): 118 s on 16 vCPUs (AMD EPYC).", "first guesses at the step's saddles with the learned potential PET-MAD and D3(BJ) (121 atoms): 128 s on 16 vCPUs (AMD EPYC).", "relaxations with a learned potential, and not DFT (119 atoms): 6 s on one shared H100.", "checks of the proposed structures with the learned potential PET-MAD and D3(BJ) (121 atoms): 27 s on 8 vCPUs (AMD EPYC).", "rev-vdW-DF2 single point of a molecule in the DFT code, with a search for lower electronic states, 2 runs (1 to 2 atoms): 17 to 37 s each on 8 vCPUs (AMD EPYC, Intel Xeon).", "RPBE single point of a molecule in the DFT code, with a search for lower electronic states, 2 runs (1 to 2 atoms): 8 to 19 s each on 8 vCPUs (AMD EPYC, Intel Xeon).", "HSE06-D3(BJ) single point of a molecule in the DFT code, with a search for lower electronic states, 2 runs (1 to 2 atoms): 10 to 40 s each on 8 vCPUs (AMD EPYC, Intel Xeon).", "rev-vdW-DF2 single point, with a search for lower electronic states (120 atoms): 65 s on 16 vCPUs (Intel Xeon).", "RPBE single point, with a search for lower electronic states (120 atoms): 19 s on 16 vCPUs (AMD EPYC).", "HSE06-D3(BJ) single point, with a search for lower electronic states (120 atoms): 16 s on one H100.", "rev-vdW-DF2 single points on 3 structures in the DFT code, with a search for lower electronic states (121 atoms): 161 s on 16 vCPUs (Intel Xeon).", "RPBE single points on 3 structures in the DFT code, with a search for lower electronic states (121 atoms): 192 s on 16 vCPUs (AMD EPYC).", "HSE06-D3(BJ) single points on 3 structures in the DFT code, with a search for lower electronic states (121 atoms): 41 s on one H100.", "r²SCAN+rVV10 force constants by finite differences in the DFT code, 4 runs (119 to 121 atoms): 257 to 492 s each on 16 vCPUs (AMD EPYC, Intel Xeon).", "r²SCAN+rVV10 force constants by finite differences in the DFT code, 2 runs (1 to 2 atoms): 24 to 95 s each on 8 vCPUs (AMD EPYC, Intel Xeon).", "single points of a molecule or a capped cluster in HSE06-D3(BJ), ωB97M-V, r²SCAN+rVV10, in a triple-zeta basis, in the DFT code, 5 runs (1 to 15 atoms): 3 to 42 s each on 8 vCPUs (AMD EPYC, Intel Xeon).", "CCSD(T) of a molecule or a capped cluster in a triple-zeta basis, with MP2 in a quadruple-zeta one, in the DFT code, 5 runs (1 to 15 atoms): 5 to 704 s each on 8 vCPUs (AMD EPYC, Intel Xeon)."]}